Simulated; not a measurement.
{"formula": "CoU2F10·8H2O", "space_group": "P2_1/c", "property": "magnetic ordering temperature, exchange couplings and magnons", "method": {"name": "r²SCAN+U+rVV10 (U = 2.3 eV on Co) fit to collinear orders' energies, with a classical Monte Carlo", "program": "The DFT code and UppASD 6.0.2", "known_error": "On oxides and fluorides with a U it was mostly too low, and came within a quarter of the measured ordering temperature for 7 of 9 in our first test but only 1 of 11 in a second, where it gave 0.1 to 2 times the measured one, and it was far too high for a ferromagnetic iodide."}, "notes": ["These values belong to the calculated collinear order, which may well not be the real one, and another order would have others.", "The Curie–Weiss temperature is much rougher than an ordering temperature, and can have the wrong sign where couplings compete.", "With a U the couplings and magnons may still be too strong. Classical spins order too low, which can hide that in the temperature.", "The remaining notes are on the crystal's structure and ground state.", "A partly filled 5f shell has several states in r²SCAN, and a calculation can end in one that is up to 0.1 eV per atom above the lowest, with another gap and another ranking of the magnetic orders.", "The ground state's moments on uranium are the spins alone, without the orbital moments that spin–orbit coupling brings. The real moments on uranium, and their order, may be quite different, or they may vanish.", "r²SCAN puts the filled 5f levels of uranium too high and the empty ones too low, so the real gap may be much wider than r²SCAN's, as it was by 1.5 to 2 eV in our tests of three dioxides.", "With spin–orbit coupling a gap in r²SCAN+U+rVV10 is usually too narrow, so it needn't be nearer the real one than the gap without.", "r²SCAN+U+rVV10 can choose the wrong magnetic order, or give one to a crystal that really has none."], "caution": "Some of these results are doubtful; see the notes after them.", "structure": {"cell": {"a": 10.943, "b": 6.993, "c": 8.783, "beta": 94.53}, "sites": [["Co", "2a", 0, 0, 0], ["U", "4e", 0.4532, 0.1554, 0.8234], ["O", "4e", 0.0258, 0.2193, 0.4304], ["O", "4e", 0.1054, 0.6212, 0.3317], ["O", "4e", 0.165, 0.0221, 0.1333], ["O", "4e", 0.2125, 0.5668, 0.9602], ["H", "4e", 0.0225, 0.6746, 0.1617], ["H", "4e", 0.0975, 0.1364, 0.4465], ["H", "4e", 0.1464, 0.7382, 0.3759], ["H", "4e", 0.1691, 0.5271, 0.3129], ["H", "4e", 0.1866, 0.1417, 0.1864], ["H", "4e", 0.2402, -0.0175, 0.0899], ["H", "4e", 0.2582, 0.5929, 0.0576], ["H", "4e", 0.2772, 0.5368, 0.8936], ["F", "4e", 0.2521, 0.1666, 0.7864], ["F", "4e", 0.3847, 0.5651, 0.4979], ["F", "4e", 0.3848, 0.64, 0.2028], ["F", "4e", 0.3969, 0.0232, 0.2875], ["F", "4e", 0.4307, 0.2067, 0.5624]], "relaxed_in": "r²SCAN+U+rVV10 (U = 2.3 eV on Co)", "starting_structure": "a measured one from the Crystallography Open Database"}, "values": {"curie_temperature_K": null}, "ground_state": {"method": "r²SCAN+U+rVV10", "program": "dft", "energy_above_hull_meV_per_atom": 0, "magnetic_order": "ferrimagnetic", "kind_of_order_is_decided_in_this_method": false}, "notes_on_the_results": {"notes": ["The fit is too poor for any of the figures below to be given as a value. Such a misfit comes from couplings of more than two spins, from orbitals that are filled differently in different orders, or from longer couplings than could be fitted.", "The couplings are from the energies of collinear orders, with the relaxed crystal held. 25 runs were made, in cells of up to 148 atoms, of which 2 are left out, for moments that changed their sizes or directions. The k-meshes have 8 to 18 points.", "They are fitted to E = −Σ J e·e over pairs of unit vectors, so a positive J favours parallel spins. There are 7 couplings, out to 6.0 Å, which take in those of longer bonds. Of the couplings, 6 are too small to tell from none, and taken as none. The fit misses the energies by 6.0 meV per spin, where those energies span 16 meV per spin. The spins are Co 3.0 and U 2.0 μB, by the orders' net moments. Spin–orbit coupling is left out, and the functional describes the f moments of U badly, so what follows may be far from the truth.", "The chief couplings in meV, each with the first atom's number of such neighbours and how their spins lie: U–U −5.42 (2 at 3.89 Å, opposed).", "All of one atom's couplings add up to: Co 0.00, U +10.8 meV. In such a sum each counts as positive where it favours this order. In the model, parallel spins lie 7.2 meV per spin above this order, with the structure held.", "In the model this order is stable against every small turn, so no spiral, canting or other order lies lower.", "In a classical Monte Carlo (UppASD) it orders at 0.74 K, against 42 K in mean field. Its couplings of over a twentieth of the strongest join the spins only into chains. The Monte Carlo's figure then rests on what little holds the order together, and on the shape of the sample that was simulated, so it isn't given as a value. Whether and where the real crystal orders would also depend on quantum fluctuations and on the anisotropy, which is left out. The Curie–Weiss temperature is −20 K for these classical spins. In a ferrimagnet the Curie–Weiss temperature describes only the susceptibility far above the transition, and says little about the transition itself. But the spins that order there have next to no net moment, which lies on others that would order lower, so that is no Curie temperature.", "Magnons, by UppASD's linear spin-wave theory without anisotropy: their band is 11 meV wide, and some spins twist almost freely, at least in one direction, so no stiffness is given for the long waves.", "With the same couplings, quantum spins that all had one S would have mean-field and Curie–Weiss temperatures (S + 1)/S times as large as these classical ones. But the model's moments differ in size, and if the real spins do too, no such factor holds.", "The remaining notes are on the crystal's structure and ground state.", "The magnetic order is undecided, since the lowest states are too close to rank with confidence.", "An earlier run with moments ended about 22 meV per atom below the ground state that is given, in a state of the electrons that the final runs didn't find again. So the crystal's energy is probably too high by about that, and the differences between its magnetic orders are in doubt.", "The ground state's band edges weren't searched for again with spin–orbit coupling, so its gap with that may be too wide."]}, "run_times": {"this_property": ["r²SCAN+U+rVV10 single point, 24 runs (spin-polarised): from 2.7 min to 19 min (both of those: 74 atoms, 18 k-points) on 16 vCPUs (AMD EPYC), summing to 3.5 h.", "r²SCAN+U+rVV10 single point (148 atoms, 8 k-points, spin-polarised): 11 min on 32 vCPUs (AMD EPYC).", "r²SCAN+U+rVV10 single point, with its SCF unconverged (148 atoms, 8 k-points, spin-polarised): 13 min on 16 vCPUs (AMD EPYC).", "UppASD, classical Heisenberg Monte Carlo temperature scan with the model's ground state and spin waves (6 spins and 4 couplings per cell, supercells of some thousands of spins): 49 s on 16 vCPUs (AMD EPYC).", "Together these used 66 vCPU-hours."]}}